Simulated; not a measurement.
{"formula": "KMnPuSe3", "space_group": "Cmcm", "property": "refractive index and optical absorption", "method": {"name": "r²SCAN+rVV10 by independent particles, moved to HSE06's gap, without excitons, local fields, phonons or spin–orbit coupling", "program": "dft", "known_error": "We have no test on magnets, and in our tests on 54 other crystals with direct gaps over 1.2 eV, it missed the refractive index measured below the gap by 3% on average."}, "notes": ["Spin–orbit coupling, which is left out, splits a partly filled f shell, and may change the gap and this spectrum markedly.", "The onsets share the error of HSE06's gap. We have no test on such magnets, and in our tests on four magnetic dioxides of actinides HSE06 missed the measured gap by 0.3 eV on average.", "The remaining notes are on the crystal's structure and ground state.", "A partly filled 5f shell has several states in r²SCAN, and a calculation can end in one that is up to 0.1 eV per atom above the lowest, with another gap and another ranking of the magnetic orders.", "r²SCAN puts the filled 5f levels of plutonium too high and the empty ones too low, so the real gap may be much wider than r²SCAN's.", "With spin–orbit coupling a gap in r²SCAN+rVV10 is usually too narrow, so it needn't be nearer the real one than the gap without.", "r²SCAN+rVV10 can choose the wrong magnetic order, or give one to a crystal that really has none."], "caution": "Some of these results are doubtful; see the notes after them.", "structure": {"cell": {"a": 4.244, "b": 14.241, "c": 11.226}, "sites": [["K", "4c", 0, 0.2542, 0.25], ["Mn", "4c", 0, 0.5354, 0.25], ["Pu", "4a", 0, 0, 0], ["Se", "4c", 0, 0.9341, 0.25], ["Se", "8f", 0, 0.3689, 0.5658]], "relaxed_in": "r²SCAN+rVV10", "starting_structure": "a calculated one from the Alexandria database"}, "values": {"refractive_index_at_long_wavelengths": 2.25, "electronic_permittivity": 5.08, "refractive_index_at_589_nm": 2.38, "refractive_index_at_589_nm_by_polarisation": {"along a": 2.43, "along b": 2.2, "along c": 2.51}, "birefringence_at_long_wavelengths": 0.216, "birefringence_at_589_nm": 0.306, "abbe_number": null, "onset_of_direct_absorption_at_1_per_μm_eV": 2.57, "onset_above_band_gap_eV": 0.04, "onset_of_direct_absorption_at_10_per_μm_eV": 3.28, "direct_absorption_at_589_nm_per_μm": 0, "efficiency_of_an_ideal_solar_cell_0.5_μm_thick_by_direct_absorption_percent": 9.4}, "ground_state": {"method": "r²SCAN+rVV10", "program": "dft", "energy_above_hull_meV_per_atom": 20, "magnetic_order": "antiferromagnetic"}, "notes_on_the_results": {"notes": ["Every transition is moved up by 1.74 eV, which makes the least direct gap 2.57 eV, as in HSE06. The band gap in HSE06 is 2.53 eV, and without phonons nothing is absorbed between the two.", "The transition across r²SCAN+rVV10's least direct gap is forbidden or nearly so: its Kane energy 2|p|²/m is under 0.01 eV. The first transition at that point whose mean Kane energy is 1 eV or more lies 2.49 eV higher.", "Some polarisation reaches 1 per μm at 2.57 eV, and at 3.01 eV all of them do, a spread of 0.43 eV. By axis, it is first reached at 2.61 eV along a, 2.88 eV along b and 2.57 eV along c. In between, the strongest absorption falls back to 1.0 per μm, at 2.76 eV.", "Up to 10 eV, the mean ε₂, smoothed by 0.1 eV, has peaks of 5.4 at 5.8 eV and 6.5 at 9.1 eV.", "The mean index rises by 0.2130 from 656 to 486 nm, for an Abbe number of 6.5, which doesn't count, since the crystal absorbs at or near those wavelengths.", "Sunlight (AM1.5G) offers 5.8 mA/cm² above the band gap of 2.53 eV, of which a film 500 nm thick on a mirror, with no reflection at its front, absorbs 4.6. With only the radiative loss of a perfect absorber with that gap, a film's efficiency would be 9.4%. That is as uncertain as the absorption near the edge.", "The shift exceeds the gap that it corrects, so the strength of the absorption near the edge is uncertain. Where that absorption is strong, the index is uncertain too, even at long wavelengths. In a magnet one shift for all transitions is crude, and those within an ion's own shell, which colour many such crystals, are missing. Its magnetic order, with its orbitals, has less symmetry than the given structure, and so adds to any difference between polarisations. Domains, or warmth, would average that part out. With Pu, spin–orbit coupling could lower the edge by anything from almost nothing to about 1.2 eV, and no value from this spectrum is corrected for that. If p, d or f levels of Pu form a band edge, spin–orbit coupling mixes them, which can brighten a weak or forbidden transition, though not one that parity forbids, and can shrink the spread between polarisations. r²SCAN+rVV10 misplaces the f levels of Pu, so the transitions from or to them are unreliable.", "The order of its spins splits polarisations that the given structure makes alike, so the spread of the onsets is unsure, and the birefringence may owe something to that order.", "The remaining notes are on the crystal's structure and ground state.", "The ground state's moments on plutonium are the spins alone, without the orbital moments that spin–orbit coupling brings. The real moments on plutonium, and their order, may be quite different, or they may vanish.", "The ground state's band edges weren't searched for again with spin–orbit coupling, so its gap with that may be too wide."]}, "run_times": {"this_property": ["HSE06 single point with band energies, 2 runs (24 atoms, 12 k-points, bands at 7 k-points, spin-polarised): 33 to 73 min each on 32 vCPUs (Intel Xeon).", "PBEsol+U single point, 2 runs (24 atoms, 4 k-points, spin-polarised): 32 s to 7.8 min each on 4 vCPUs (Intel Xeon).", "PBEsol+U search for the lowest filling of the orbitals (24 atoms, 4 k-points, spin-polarised, light settings): 9.5 min on 4 vCPUs (Intel Xeon).", "r²SCAN+rVV10 single point with independent-particle optics, with its SCF unconverged (24 atoms, 60 k-points, 188 empty bands, spin-polarised): 11 min on 16 vCPUs (Intel Xeon).", "r²SCAN+rVV10 single point with independent-particle optics, 2 runs (24 atoms, 60 k-points, spin-polarised): 3.6 min (1 k-point for the optics, 105 empty bands) and 1.8 h (188 empty bands, k·p interpolation between the k-points) on 16 vCPUs (Intel Xeon).", "Together these used 90 vCPU-hours."]}}